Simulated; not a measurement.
{"formula": "Lu3Ga5", "space_group": "Pnma", "property": "Bader charges", "method": {"name": "r²SCAN, with Bader's analysis of the density", "program": "our DFT code", "known_error": "In our tests on over 100 crystals, our DFT code's and VASP's mean charges of an element differed by 0.01 e in the median, and by about 0.3 e at most, in perchlorates, where our DFT code's match a calculation with all the electrons."}, "notes": ["Sites are numbered by element in the order of the structure's list, and are given only where an element's atoms differ by 0.05 e or more.", "A Bader charge is not an oxidation state: in a salt it's usually smaller, and in an alloy it also counts how the atoms share the space.", "Our own script averages the atoms' charges, and gives any maximum of the density on a bond between two like atoms of a non-metal or metalloid to those atoms.", "Electrons between the atoms, as in an electride, count as an atom's unless the density has a maximum there."], "structure": {"cell": {"a": 11.146, "b": 9.435, "c": 5.963}, "sites": [["Lu", "4c", 0.075, 0.25, 0.1515], ["Lu", "8d", 0.148, 0.511, 0.6091], ["Ga", "4c", 0.0061, 0.25, 0.6242], ["Ga", "4c", 0.251, 0.25, 0.8235], ["Ga", "4c", 0.2995, 0.25, 0.3959], ["Ga", "8d", 0.0906, 0.5527, 0.1262]], "relaxed_in": "r²SCAN", "starting_structure": "a calculated one from the Materials Project"}, "values": {"mean_charges_e": {"Lu": 1.5, "Ga": -0.9}, "charges_of_unlike_sites_e": {"Ga1": -0.96, "Ga2": -0.82, "Ga3": -0.95, "Ga4": -0.88}, "mean_basin_volumes_Å3": {"Lu": 15.8, "Ga": 21.9}}, "ground_state": {"method": "r²SCAN", "program": "our DFT code", "energy_above_hull_meV_per_atom": 0, "magnetic_order": "none"}, "notes_on_the_results": {"notes": ["The remaining notes are on the crystal's structure and ground state.", "An estimate puts this formula's other structure higher. It rests on a stored DFT result in VASP's r²SCAN, shifted by a fit to the scale of our DFT code's r²SCAN. Only the shift depends on a structure that a learned potential relaxed."]}, "run_times": {"this_property": ["Our DFT code, r²SCAN single point with Bader charges (32 atoms, 144 k-points): 2.3 min on 16 vCPUs (Intel Xeon)."]}}